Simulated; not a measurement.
{"formula": "C12H14N6O", "space_group": "Cc", "property": "Bader charges", "method": {"name": "r²SCAN+rVV10, with Bader's analysis of the density", "program": "our DFT code", "known_error": "In our tests on over 100 crystals, our DFT code's and VASP's mean charges of an element differed by 0.01 e in the median, and by about 0.3 e at most, in perchlorates, where our DFT code's match a calculation with all the electrons."}, "notes": ["Sites are numbered by element in the order of the structure's list, and are given only where an element's atoms differ by 0.05 e or more.", "A Bader charge is not an oxidation state: in a salt it's usually smaller, and in an alloy it also counts how the atoms share the space.", "Our own script averages the atoms' charges, and gives any maximum of the density on a bond between two like atoms of a non-metal or metalloid to those atoms.", "The remaining notes are on the crystal's structure and ground state.", "In a crystal of molecules, the gap in r²SCAN+rVV10 was typically 35 to 45% narrower than by G₀W₀ in our tests."], "values": {"mean_charges_e": {"C": 0.39, "H": 0.09, "O": -1.14, "N": -0.8}, "charges_of_unlike_sites_e": {"C1": -0.02, "C2": 0.35, "C3": 0.45, "C4": -0.02, "C5": 0.5, "C6": 0.37, "C7": 0.5, "C8": -0.03, "C9": 0.36, "C10": 1.11, "C11": 0.5, "C12": 0.54, "H1": 0.09, "H2": 0.04, "H3": 0.09, "H4": 0.14, "H5": 0.03, "H6": 0.11, "H7": 0.06, "H8": 0.14, "H9": 0.09, "H10": 0.12, "H11": 0.11, "H12": 0.13, "H13": 0.08, "H14": 0.06, "N1": -0.74, "N2": -0.86, "N3": -0.73, "N4": -0.73, "N5": -0.86, "N6": -0.87}, "mean_basin_volumes_Å3": {"C": 10.5, "H": 6.4, "O": 13.1, "N": 12.4}}, "structure": {"cell": {"a": 12.41, "b": 12.202, "c": 8.344, "beta": 102.62}, "sites": [["C", "4a", 0, -0.0026, 0], ["C", "4a", 0.0035, 0.1023, 0.0603], ["C", "4a", 0.0639, 0.4454, 0.1184], ["C", "4a", 0.0811, 0.2864, 0.6177], ["C", "4a", 0.1461, 0.2654, 0.7753], ["C", "4a", 0.1537, 0.2829, 0.5147], ["C", "4a", 0.2757, 0.0555, 0.2497], ["C", "4a", 0.3005, 0.1378, 0.1454], ["C", "4a", 0.3367, 0.2252, 0.2477], ["C", "4a", 0.3571, 0.2522, 0.5559], ["C", "4a", 0.3874, 0.4775, 0.9328], ["C", "4a", 0.4426, 0.1897, 0.6848], ["H", "4a", -0.0062, 0.3022, 0.5845], ["H", "4a", -0.0041, 0.4892, 0.0384], ["H", "4a", 0.0691, 0.0569, 0.5044], ["H", "4a", 0.0715, 0.1526, 0.1209], ["H", "4a", 0.0802, 0.4816, 0.2414], ["H", "4a", 0.1208, 0.2607, 0.8911], ["H", "4a", 0.1385, 0.4513, 0.0701], ["H", "4a", 0.1435, 0.295, 0.3842], ["H", "4a", 0.2437, 0.0259, 0.7181], ["H", "4a", 0.2931, 0.1347, 0.0144], ["H", "4a", 0.3484, 0.4039, 0.8753], ["H", "4a", 0.3635, 0.3065, 0.2238], ["H", "4a", 0.4039, 0.1141, 0.7132], ["H", "4a", 0.4627, 0.2402, 0.7954], ["O", "4a", 0.0383, 0.3314, 0.1246], ["N", "4a", 0.2515, 0.2495, 0.771], ["N", "4a", 0.2541, 0.2605, 0.6106], ["N", "4a", 0.2951, 0.0883, 0.4053], ["N", "4a", 0.325, 0.4367, 0.449], ["N", "4a", 0.3331, 0.1917, 0.4016], ["N", "4a", 0.3972, 0.3608, 0.5281]], "relaxed_in": "r²SCAN+rVV10", "starting_structure": "a measured one from the Crystallography Open Database"}, "ground_state": {"method": "r²SCAN+rVV10", "program": "our DFT code", "energy_above_hull_meV_per_atom": 300, "magnetic_order": "none"}, "run_times": {"this_property": ["Our DFT code, r²SCAN+rVV10 single point with Bader charges (66 atoms, 60 k-points): 29 s on 16 vCPUs (AMD EPYC)."]}}